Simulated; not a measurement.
{"formula": "Ra2GdCu2CoO7", "space_group": "Pmmm", "property": "band gap", "method": {"name": "HSE06, without phonons or spin–orbit coupling", "program": "dft", "known_error": "In our tests on 44 magnetic insulators of 3d metals, HSE06 missed the measured gap, mostly an edge of absorption, by 0.7 eV on average, and was usually too wide."}, "notes": ["Whether the gap is direct is judged in the zone of the magnetic cell, which is twice as large as the crystal's primitive cell and folds its bands.", "HSE06 can hold up moments and open a false gap in a compound that is really a metal, as many with one d electron or a mixed valence are.", "HSE06 with spin–orbit coupling isn't set up here for magnets.", "Spin–orbit coupling, which is left out, may change this gap.", "The remaining notes are on the crystal's structure and ground state.", "Nearly all the compounds of Ra from which the hull is built are copies of like elements' compounds, so a missing competing phase is likelier than usual.", "r²SCAN binds monovalent Cu in oxides too weakly against divalent Cu and the metal, by about 0.1 eV for each Cu atom in our test against measurement. So it makes Cu₂O unstable against CuO and Cu, though the real one is stable.", "r²SCAN+U can choose the wrong magnetic order, or give one to a crystal that really has none."], "values": {"band_gap_eV": 1.67, "gap_type": "direct", "least_direct_gap_eV": 1.67, "band_gap_with_spin_orbit_eV": null, "sizes_of_the_largest_moments_within_atomic_spheres_μB": {"Gd": 6.91, "Co": 1.69, "Cu": 0.67}}, "structure": {"cell": {"a": 3.898, "b": 3.892, "c": 12.103}, "sites": [["Ra", "2q", 0, 0, 0.3133], ["Gd", "1a", 0, 0, 0], ["Cu", "2t", 0.5, 0.5, 0.1325], ["Co", "1h", 0.5, 0.5, 0.5], ["O", "1d", 0.5, 0, 0.5], ["O", "2r", 0, 0.5, 0.1209], ["O", "2s", 0.5, 0, 0.1199], ["O", "2t", 0.5, 0.5, 0.3517]], "relaxed_in": "r²SCAN+U (U = 2.3 eV on Co)", "starting_structure": "a guess, made by putting other elements into another crystal's structure, with its cell estimated from like compounds, by learned potentials and a fit to DFT's volumes"}, "ground_state": {"method": "r²SCAN+U", "program": "dft", "energy_above_hull_meV_per_atom": 26, "band_gap_eV": 0.34, "magnetic_order": "antiferromagnetic"}, "run_times": {"this_property": ["HSE06 single point with band energies (26 atoms, 9 k-points, bands at 3 k-points, spin-polarised): 2.7 min on 32 vCPUs (Intel Xeon)."]}}